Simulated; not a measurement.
{"formula": "BN", "space_group": "F-43m", "property": "point defect", "of": {"defect": "N vacancy"}, "method": {"name": "r²SCAN supercell at one k-point, searched from several starting structures in PBEsol, corrected for its size, and set against HSE06's band edges, with the energies of the states that are stable or nearly so from a larger supercell of 280 atoms", "program": "VASP 6.6.1, with our DFT code for the band edges and the permittivity, and pydefect 0.10.1 for the correction", "known_error": "Seven anion vacancies' levels were 0.6 eV from measured ones on average; formation energies were 0.5 eV off for Schottky and Frenkel pairs, nearly all in halides, and a like calculation of neutral oxygen vacancies was 0.8 eV off; those tests had no larger supercell."}, "notes": ["The remaining notes are on the crystal's structure and ground state.", "The measured crystal that matches it was made under high pressure, and may be only metastable at normal pressure.", "A real form can lie above another if it is made at high pressure or temperature. DFT can also misrank two forms, as r²SCAN puts rutile above anatase, and hcp Co above bcc.", "The gap in r²SCAN is typically 20 to 30% too narrow, by our tests."], "caution": "Some of these results are doubtful; see the notes after them.", "structure": {"cell": {"a": 3.61}, "sites": [["B", "4a", 0, 0, 0], ["N", "4c", 0.25, 0.25, 0.25]], "relaxed_in": "r²SCAN", "starting_structure": "a measured one from the Crystallography Open Database"}, "values": {"host_band_gap_eV": 5.8, "stable_charges": [3, 2, 1, -3], "further_charges_may_be_stable": true, "transition_levels": [{"charges": "+3/+2", "above_valence_band_eV": 0.5, "below_conduction_band_eV": 5.29}, {"charges": "+2/+1", "above_valence_band_eV": 0.77, "below_conduction_band_eV": 5.02}, {"charges": "+1/-3", "above_valence_band_eV": 4.56, "below_conduction_band_eV": 1.23}], "formation_energy_with_fermi_level_at_valence_band_top_eV": {"+3": -0.52, "+2": -0.02, "+1": 0.76, "0": 5.41, "-1": 10.28, "-2": 14.84, "-3": 19.01}, "formation_energy_with_fermi_level_in_mid_gap_eV": 3.65, "growth_for_these_energies": {"favours_the_defect": "most", "chemical_potentials_from_elements_at_0_K_eV": {"N": -2.64}, "in_equilibrium_with": ["elemental B"]}, "opposite_growth": {"chemical_potentials_from_elements_at_0_K_eV": {"N": -1.03}, "in_equilibrium_with": ["N₂ gas at 1000 K and 1 bar"], "adds_to_formation_energy_eV": 1.61}, "unpaired_electrons": {"+3": 0, "+2": 1, "+1": 0, "-3": 0}, "capture_of_a_carrier": {"charge_before": -3, "captures": "hole", "zero_phonon_line_eV": 4.17, "relaxation_energy_eV": 0.55, "mean_phonon_energy_meV": 106, "huang_rhys_factor": 5.1, "classical_barrier_to_nonradiative_capture_eV": 6.03, "emission_peak_if_radiative_eV": 3.63, "emission_width_at_300_K_eV": 0.58}}, "ground_state": {"method": "r²SCAN", "program": "our DFT code", "energy_above_hull_meV_per_atom": 59, "magnetic_order": "none"}, "notes_on_the_results": {"notes": ["Charges from +3 to −3 were calculated, in a supercell of 128 atoms whose images lie 10.2 Å apart. There, at one mean-value k-point, away from Γ, VASP relaxed 20 defect structures with PBEsol, and then, with r²SCAN, the best at each charge that the defect held. A relaxation stops, often at its first step in the second functional, once it is predicted to gain under 4 meV more in the first or 8 meV in the second, and that gain is counted. One that runs out of steps may have up to 50 meV left. The size correction (after Kumagai and Oba) uses a static permittivity of 6.9.", "Aligned by the mean electrostatic potential, HSE06's valence-band top lies 0.70 eV below r²SCAN's, and its conduction-band bottom 0.12 eV above r²SCAN's, whose gap is 4.98 eV with the supercell's settings. Unless it is said below, a deep level stays put while those edges move, so its depth changes by that edge's shift.", "With r²SCAN, VASP also relaxed the states that are stable or nearly so in a larger supercell, of 280 atoms whose images lie 13.0 Å apart, and corrected them likewise. That changed their energies by −0.30 eV at +3, −0.12 eV at +2, −0.03 eV at +1, +0.03 eV at 0, −0.02 eV at −1, +0.05 eV at −2 and −0.09 eV at −3. The results include those changes, while the structures, the relaxation that follows a capture and any other state's energy are the first cell's. Counting from the valence-band top, the first cell alone gave (+3/+2) at 0.33 eV; (+2/+1) at 0.69 eV; (+1/−3) at 4.58 eV. A still larger cell might move (+3/+2) by up to as much again, either way.", "The level (+1/−3) takes more than one electron at once (negative U), and there the charge 0 lies 0.09 eV higher, −1 lies 0.40 eV higher and −2 lies 0.39 eV higher.", "At a charge of +3, its 4 nearest B (at first 1.56 Å away) move about 0.35 Å outwards. At a charge of +2, with one unpaired electron and 59% of the atoms' spin on four B, its 4 nearest B (at first 1.56 Å away) move about 0.25 Å outwards. At a charge of +1, its 4 nearest B (at first 1.56 Å away) move about 0.1 Å outwards. At a charge of −3, one B atom nearby moves 1.5 Å, into the empty site, and then has 3 B at 1.60 Å.", "At a charge of −3 the defect can capture a hole from the valence-band top, which frees 4.17 eV. The atoms then move, by 1.1 amu^½ Å in mass-weighted distance, and give 0.55 eV to phonons, so the emission peaks at 3.63 eV. Of that relaxation, 0.21 eV is the correction for the cell's size, mostly for the ions' polarisation beyond it. The motion and its forces are only those within the cell. By the forces that set off that motion, the phonons' mean energy is 106 meV, and so the Huang–Rhys factor is 5.1. That makes the band 0.57 eV wide at half its height in the cold, and 0.58 eV at 300 K. The two states' parabolas cross 6.0 eV up, which is the classical barrier to capture without light. Any error in HSE06's gap passes into these energies. This capture is at the level (−2/−3), 4.17 eV above the valence-band top and 1.62 eV below the conduction-band bottom. That isn't among the levels above, since the state at a charge of −2 misses being stable by 0.39 eV where it comes nearest. In that state, with one unpaired electron and 61% of the atoms' spin on two B and one N, one B atom nearby moves 1.3 Å, into the empty site, and then has 3 B at 1.66 to 1.79 Å. Stiff modes rule the phonons' mean energy, so the Huang–Rhys factor is a lower bound. In our tests in GaN, this method's emission peaks were 0.15 to 0.9 eV too low.", "With the Fermi level at the conduction-band bottom, B on N's site and a distant vacancy of B together cost 1.1 eV less, so there this vacancy may turn into such a pair.", "N₂ is taken as no richer than at 1000 K and 1 bar, and all else is at 0 K. With the Fermi level less than 0.17 eV above the valence-band top its energy is below zero, so it would form until it had pushed the Fermi level back.", "The size correction reaches 3.1 eV in the first supercell, so the energy at a charge of +3 and −3 is less sure. The level (+3/+2) lies inside r²SCAN's own valence band, and would leave the gap if it moved with that edge to HSE06's. At a charge of −3 it has in effect become B on N's site beside a vacancy of B. No barrier to that change was calculated, so a plain vacancy may persist, with other levels. Only the nearest neighbours are listed, so longer bonds may be left out. HSE06 often makes so wide a gap too narrow, by a few tenths of an eV or, in the widest, by over 2 eV, so levels may lie further from one edge or both than is given, and one just inside the true gap may be missed. The edges' error also passes into the formation energies of charged states, and of those with a shallow or localised carrier.", "The remaining notes are on the crystal's structure and ground state.", "The crystal lies 59 meV per atom above another structure of this formula, a measured one (COD 9008997) in space group P6_3/mmc, whose strongest bonds, judged by their lengths, form layers."]}, "run_times": {"this_property": ["Our DFT code, r²SCAN single point (2 atoms, 9×9×9 k-mesh): 5 s on 4 vCPUs (AMD EPYC).", "Our DFT code, HSE06 single point with band energies (2 atoms, 432 k-points, bands at 1 k-point): 8 s on 16 vCPUs (AMD EPYC).", "Our DFT code, r²SCAN single point with band energies (2 atoms, 11×11×11 k-mesh, bands at 4 k-points): 2 s on 4 vCPUs (Intel Xeon 6975P-C).", "Our DFT code, r²SCAN DFPT Γ-point phonons, permittivity and Born charges with their ground state (2 atoms, 9×9×9 k-mesh, 9×9×9 k-mesh for the density and further k-points of its own for the field's response): 5 s on 4 vCPUs (Intel Xeon 6975P-C).", "pydefect, finite-size charge corrections, 31 runs: 2 to 4 s each on 4 vCPUs, summing to 74 s.", "Its runs, timed or not, include those on the perfect crystal, and any on an element, but not those behind its hull of competing phases."]}}